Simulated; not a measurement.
{"formula": "CsKTiSeS2", "space_group": "C2/m", "property": "orbital make-up of the electronic states", "method": {"name": "r²SCAN+rVV10, with Löwdin's projections of the states", "program": "our DFT code", "known_error": "In our tests on 61 crystals, our DFT code and VASP agreed within 0.05 eV on a centre and 1 point on a share nine times in ten, but another choice of orbitals often changes a share by 10 to 60% of itself, and typically moves a centre by 0.1 eV, or by 0.3 for an early metal's d and 0.7 for a metal's p."}, "notes": ["Our DFT code projects the states on free atoms' orbitals, made orthogonal by Löwdin's method, and our own script averages over energy, so counts and shares are approximate.", "A shell's centre is the mean energy of the middle 80% of its filled states, over all its element's atoms, and its marks are the means around their 10% and 90% points. Its count includes its share of the bonds, so a formally empty shell has one too.", "Energies are from the valence-band top, and states are counted down to −17 eV. A shell may have gaps between its marks, so its centre is a mean and needn't be a level. Weight in a distant band can pull a mark far out, and the centre too.", "The shares of the highest filled and the lowest empty state are means over any states that are degenerate with them. Those within 0.3 eV can differ, since a flatter band nearby can outweigh that state.", "The rest of the states lies in shells that aren't named, such as most elements' outer s, or in no orbital, as between the atoms. Most metals' empty p shells aren't projected on, so their neighbours' counts and shares take in part of that weight.", "The empty d shell of Cs isn't projected on, so the other atoms' shares take in part of that weight.", "These states are calculated without spin–orbit coupling, which would split Cs 5p and Se 4p.", "The remaining notes are on the crystal's structure and ground state.", "The gap in r²SCAN+rVV10 is typically 20 to 30% too narrow, by our tests."], "structure": {"cell": {"a": 13.861, "b": 7.053, "c": 9.983, "beta": 127.32}, "sites": [["Cs", "4i", 0.1902, 0, 0.8145], ["K", "4i", 0.4154, 0, 0.6501], ["Ti", "4i", 0.1211, 0, 0.1872], ["Se", "4i", 0.3157, 0, 0.2576], ["S", "4g", 0, 0.244, 0], ["S", "4i", 0.1259, 0, 0.4105]], "relaxed_in": "r²SCAN+rVV10", "starting_structure": "a calculated one from the Open Quantum Materials Database"}, "values": {"filled_shells": {"Cs 5p": {"electrons_per_atom": 6.0, "centre_eV": -7.43, "lower_mark_eV": -7.5, "upper_mark_eV": -7.3}, "K 3p": {"electrons_per_atom": 6.0, "centre_eV": -12.85, "lower_mark_eV": -12.9, "upper_mark_eV": -12.7}, "Ti 3d": {"electrons_per_atom": 2.7, "centre_eV": -1.8, "lower_mark_eV": null, "upper_mark_eV": -0.9}, "Se 4p": {"electrons_per_atom": 4.9, "centre_eV": -0.92, "lower_mark_eV": -1.8, "upper_mark_eV": -0.2}, "S 3p": {"electrons_per_atom": 4.8, "centre_eV": -1.71, "lower_mark_eV": -2.9, "upper_mark_eV": -0.4}}, "shares_within_0.3_eV_of_the_valence_band_top_percent": {"Se 4p": 54, "S 3p": 41, "Ti 3d": 2, "the rest": 3}, "shares_within_0.3_eV_of_the_conduction_band_bottom_percent": {"Ti 3d": 83, "S 3p": 6, "Se 4p": 2, "the rest": 10}, "shares_of_the_highest_filled_state_percent": {"Se 4p": 57, "S 3p": 37, "Ti 3d": 4, "the rest": 2}, "shares_of_the_lowest_empty_state_percent": {"Ti 3d": 83, "S 3p": 6, "Se 4p": 2, "the rest": 10}}, "ground_state": {"method": "r²SCAN+rVV10", "program": "our DFT code", "energy_above_hull_meV_per_atom": 41, "magnetic_order": "none"}, "notes_on_the_results": {"notes": ["Part of Ti 3d lies far down, among the s bands, which pull its lower mark down to −5.9 eV, so that isn't given as a value.", "The highest energy at which Cs 5p holds most of the states is −7.27 eV, and the next band begins 3.85 eV above that. The highest energy at which K 3p holds most of the states is −12.77 eV, and the next band begins 0.50 eV above that.", "The remaining notes are on the crystal's structure and ground state.", "The crystal's relaxation began in space group P-1 with 12 atoms in the primitive cell, and ended within 0.03 Å of the higher symmetry of space group C2/m."]}, "run_times": {"this_property": ["Our DFT code, r²SCAN+rVV10 single point with density of states (12 atoms, 80 k-points, 560-point k-mesh for the density of states): 1.8 min on 16 vCPUs (Intel Xeon)."]}}